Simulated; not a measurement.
{"material": "amorphous SiO₂/largely crystalline HfO₂ with an oxide layer of 50% Ge and 50% Sr, at 3.6×10¹⁴ cations/cm²", "family": "thinner and thicker dipole layers between amorphous silica and largely crystalline hafnia", "design": {"dopant": "Sr", "codopant": "Ge", "share": 50, "cations": 4}, "added_cations_1e14_per_cm2": {"Ge": 1.81, "Sr": 1.81}, "method": "Learned potentials made this structure. NEP89 quenched the two films, and PET-MAD relaxed them, and then, with every mass set to 25 u, melted the middle of the stack at 5000 K, held it at 3200 K for 4.5 ps, cooled it to 1400 K in 9 ps and then to 100 K, and relaxed it. r²SCAN at 500 eV (PAW, Γ point, dipole correction) then relaxed it for up to 12 steps, towards 0.12 eV/Å. Atoms tagged 0 stayed where the potentials put them, and those tagged 2 moved as one body. The undoped stacks' and crystalline oxides' values were calculated beforehand in the DFT code, with the same PAW files. A threshold shift is the vacuum step of a blank, which is the same stack with a layer of HfO₂, less this stack's. The blank's layer has as many cations as this one. What HSE06 adds to the blank is taken from a blank with eight. No cell was tested for whether bonds still join the silica to the hafnia.", "check_against_measurements": "At this dose the method failed its check. With La, Al and Y, mean shifts from the blank were 0.165 V off, where predicting no shift gives 0.166, though the three came out in the measured order. From the stack with no layer, which wasn't the check's zero, they were 0.05 V off. The measured values were interpolated or scaled from other doses, and the other elements and quantities are unchecked at this one. No measured shift was compared for Ge. Measured with Sr alone, in other stacks: the most negative of five caps of unknown dose (Kirsch et al., Applied Physics Letters, 2008), whose shifts were 0.25 to 0.6 V in size (Sivasubramani et al., VLSI Symposium 2007).", "limits": "There is no silicon channel, gate metal or fixed charge, and the layer was put at the interface by hand. The potentials have no explicit long-range electrostatics. PET-MAD's energies favour large dipoles more than r²SCAN's do, so it probably exaggerates differences between layers. The slab's free faces can set its gap. The melt's height is fixed by an assumed volume for each oxide, which the added thickness mostly repeats.", "note": "This is one small glass. Its step scatters from glass to glass by 0.6 to 1.2 V, depending on the layer, so only the mean of many is a prediction. A state's shares are as the DFT code divides it among the atoms, and another division would give other shares.", "zero_of_the_shifts": "The blank only adds HfO₂ to HfO₂, which should shift nothing, yet its vacuum step lies 0.21 ± 0.05 V from that of the stack with no layer, for an unknown cause. So the zero of these shifts is unsure by about that much, and those from the blank were mostly more negative than the measured ones.", "threshold_shift_of_all_cells_V": {"mean": -0.44, "standard_error": 0.072, "cells": 128, "mean_from_the_stack_with_no_layer": -0.226}, "r2SCAN": {"vacuum_step_hafnia_less_silica_eV": -2.532, "slab_gap_eV": 3.554, "highest_filled_state_shares": {"O": 0.96, "Si": 0.04, "Hf": 0.0, "Sr": 0.0, "Ge": 0.0}, "lowest_empty_state_shares": {"O": 0.41, "Si": 0.0, "Hf": 0.58, "Sr": 0.0, "Ge": 0.0}, "threshold_shift_V": 0.933, "largest_force_left_eV_per_angstrom": 0.078, "dopants": {"Ge": {"effective_coordination_number": 3.87, "oxygen_bond_angstrom": 1.737, "share_of_its_oxygens_on_Si": 0.75, "share_of_its_oxygens_on_Hf": 0.25}, "Sr": {"effective_coordination_number": 5.97, "oxygen_bond_angstrom": 2.528, "share_of_its_oxygens_on_Si": 0.62, "share_of_its_oxygens_on_Hf": 0.62}}, "Si_O_Si_bridges": 43, "oxygens_on_one_Si": 12, "O_O_bonds": 0}, "structure_from_the_learned_potentials": {"cell_angstrom": [10.5, 10.5, 28.0], "elements": "O O Si O O Si O Si Si O O O Si O O O O O O O O O O Si O O O O O Si Si O Si Si O O O O Si O O O O Si Si O Si Si Si O O Si Si O Si O O O Si O O O Si O Si O O Si O O O Si O O Hf O O O Hf O Hf O O O O O O Hf O O Hf O O O O O Hf O Hf O Hf O Hf O Hf Hf O Hf Hf Hf O Hf O O Hf O O Hf O Hf O Hf O O O O O O O O Hf Hf O Hf O O O O Hf O Hf O O O O O Sr O O O O Ge Ge Sr", "tags": "1011100100000111101111000110011001011110001000101000001011010010000110101212212112111221121111211222112222122221212121221122122111121112222112121111111111", "positions_angstrom": [[8.124, 7.373, 13.273], [4.267, 9.809, 8.808], [1.761, 1.693, 11.239], [2.732, 2.414, 12.332], [0.597, 2.677, 10.786], [1.011, 0.326, 6.76], [6.202, 9.382, 6.887], [8.047, 0.678, 12.056], [4.406, 6.244, 7.229], [1.91, 1.123, 5.659], [3.037, 5.492, 7.62], [6.726, 3.792, 5.2], [10.164, 8.204, 6.648], [0.781, 6.11, 10.207], [8.963, 0.278, 13.336], [0.941, 0.474, 11.894], [9.46, 4.401, 10.605], [7.624, 4.59, 7.618], [2.147, 9.132, 10.544], [6.465, 0.698, 12.583], [1.455, 4.688, 11.999], [2.758, 1.108, 10.093], [8.337, 10.475, 7.878], [10.288, 6.881, 9.189], [7.386, 8.302, 8.926], [1.829, 4.04, 9.31], [8.2, 9.967, 10.935], [5.408, 3.419, 7.481], [9.9, 5.67, 8.183], [1.413, 9.442, 12.027], [6.27, 0.195, 14.095], [10.489, 1.35, 7.466], [3.357, 1.663, 6.186], [0.734, 4.339, 10.485], [8.288, 2.269, 6.546], [1.789, 3.795, 14.417], [0.152, 8.569, 12.51], [6.693, 7.847, 11.405], [7.869, 8.412, 10.461], [9.252, 4.658, 5.696], [2.946, 2.609, 7.467], [0.332, 9.541, 6.034], [2.415, 9.45, 13.317], [2.288, 4.052, 7.795], [7.985, 3.82, 6.227], [8.599, 2.178, 9.182], [8.314, 3.24, 10.347], [4.647, 9.438, 7.266], [2.757, 10.157, 9.38], [0.233, 6.815, 6.013], [1.908, 10.267, 7.985], [6.268, 4.406, 8.471], [8.918, 1.454, 7.784], [4.84, 5.424, 5.863], [2.498, 3.879, 12.96], [10.433, 8.205, 8.262], [6.878, 9.168, 14.115], [6.834, 3.917, 9.936], [7.622, 9.087, 7.541], [9.181, 7.409, 10.359], [4.16, 0.255, 6.413], [5.475, 5.844, 8.438], [6.878, 2.762, 15.668], [4.175, 7.852, 7.019], [10.364, 5.351, 6.651], [8.543, 8.26, 6.488], [1.026, 4.237, 6.794], [6.454, 7.773, 13.06], [4.724, 0.148, 14.708], [4.233, 2.712, 5.269], [8.231, 2.239, 11.624], [5.255, 3.833, 5.885], [7.037, 1.235, 15.108], [6.728, 0.786, 22.74], [6.896, 2.688, 18.76], [6.731, 4.285, 22.75], [1.477, 0.784, 22.741], [5.487, 0.965, 19.076], [2.773, 9.526, 22.372], [8.185, 8.046, 18.518], [7.156, 6.101, 18.632], [9.498, 2.534, 20.981], [6.023, 6.274, 17.06], [0.646, 2.804, 17.106], [2.752, 4.208, 18.436], [9.17, 7.786, 22.793], [6.776, 6.032, 20.789], [2.397, 4.083, 16.258], [5.741, 4.308, 19.197], [6.773, 9.535, 20.783], [1.77, 5.933, 18.76], [0.537, 0.749, 19.119], [10.236, 7.467, 15.05], [4.879, 8.418, 12.89], [6.777, 2.542, 20.786], [3.938, 4.63, 13.07], [9.709, 4.317, 17.479], [1.525, 6.03, 20.789], [2.775, 2.529, 22.374], [6.729, 7.787, 22.742], [9.125, 8.856, 14.066], [6.192, 3.781, 14.653], [8.024, 9.532, 22.367], [4.245, 9.528, 20.981], [0.111, 0.783, 21.267], [8.025, 2.532, 22.371], [0.969, 5.518, 16.926], [8.025, 6.032, 22.374], [2.774, 6.027, 22.376], [0.11, 7.782, 21.268], [3.918, 7.78, 22.799], [4.573, 0.868, 17.23], [3.923, 4.278, 22.8], [8.67, 9.253, 16.061], [5.359, 7.78, 21.271], [3.15, 2.256, 16.799], [4.248, 6.03, 20.988], [7.023, 9.609, 18.7], [1.477, 7.779, 22.744], [0.114, 4.283, 21.271], [8.226, 4.193, 18.839], [1.625, 9.381, 18.673], [9.17, 0.78, 22.792], [9.496, 9.534, 20.975], [0.289, 4.421, 19.204], [3.918, 0.774, 22.794], [1.528, 2.539, 20.787], [3.938, 5.233, 15.76], [5.864, 2.487, 16.951], [3.003, 0.396, 18.421], [4.683, 7.666, 17.246], [5.364, 4.282, 21.275], [3.713, 8.261, 15.608], [1.875, 2.24, 18.628], [0.421, 7.657, 19.047], [4.25, 2.532, 20.987], [1.523, 9.53, 20.785], [9.173, 4.281, 22.794], [5.359, 0.78, 21.269], [5.665, 7.784, 19.154], [9.774, 7.853, 16.918], [1.48, 4.282, 22.749], [0.652, 9.411, 17.03], [9.498, 6.032, 20.985], [8.311, 3.132, 16.351], [8.788, 6.034, 17.201], [10.082, 6.221, 12.535], [7.979, 0.845, 18.396], [5.572, 9.547, 17.213], [2.944, 7.616, 18.328], [5.972, 6.425, 13.918], [5.016, 5.086, 14.371], [3.883, 9.094, 14.109], [9.621, 0.875, 16.568]]}, "structure_after_r2SCAN": {"cell_angstrom": [10.5, 10.5, 28.0], "elements": "O O Si O O Si O Si Si O O O Si O O O O O O O O O O Si O O O O O Si Si O Si Si O O O O Si O O O O Si Si O Si Si Si O O Si Si O Si O O O Si O O O Si O Si O O Si O O O Si O O Hf O O O Hf O Hf O O O O O O Hf O O Hf O O O O O Hf O Hf O Hf O Hf O Hf Hf O Hf Hf Hf O Hf O O Hf O O Hf O Hf O Hf O O O O O O O O Hf Hf O Hf O O O O Hf O Hf O O O O O Sr O O O O Ge Ge Sr", "tags": "1011100100000111101111000110011001011110001000101000001011010010000110101212212112111221121111211222112222122221212121221122122111121112222112121111111111", "positions_angstrom": [[8.191, 7.384, 13.2], [4.267, 9.809, 8.808], [1.764, 1.678, 11.218], [2.767, 2.38, 12.291], [0.601, 2.669, 10.79], [1.011, 0.326, 6.76], [6.202, 9.382, 6.887], [8.087, 0.666, 12.035], [4.406, 6.244, 7.229], [1.91, 1.123, 5.659], [3.037, 5.492, 7.62], [6.726, 3.792, 5.2], [10.164, 8.204, 6.648], [0.783, 6.101, 10.2], [8.996, 0.27, 13.33], [0.957, 0.467, 11.904], [9.474, 4.388, 10.61], [7.624, 4.59, 7.618], [2.161, 9.125, 10.535], [6.501, 0.639, 12.552], [1.51, 4.679, 11.965], [2.75, 1.1, 10.07], [8.337, 10.475, 7.878], [10.288, 6.881, 9.189], [7.386, 8.302, 8.926], [1.845, 4.028, 9.312], [8.262, 9.963, 10.921], [5.408, 3.419, 7.481], [9.9, 5.67, 8.183], [1.453, 9.442, 12.015], [6.335, 0.154, 14.067], [10.489, 1.35, 7.466], [3.357, 1.663, 6.186], [0.744, 4.328, 10.471], [8.288, 2.269, 6.546], [1.92, 3.798, 14.355], [0.205, 8.56, 12.511], [6.707, 7.874, 11.377], [7.897, 8.419, 10.444], [9.252, 4.658, 5.696], [2.946, 2.609, 7.467], [0.332, 9.541, 6.034], [2.465, 9.474, 13.306], [2.288, 4.052, 7.795], [7.985, 3.82, 6.227], [8.599, 2.178, 9.182], [8.315, 3.238, 10.344], [4.647, 9.438, 7.266], [2.762, 10.15, 9.367], [0.233, 6.815, 6.013], [1.908, 10.267, 7.985], [6.268, 4.406, 8.471], [8.918, 1.454, 7.784], [4.84, 5.424, 5.863], [2.58, 3.863, 12.877], [10.433, 8.205, 8.262], [6.916, 9.122, 14.12], [6.841, 3.922, 9.938], [7.622, 9.087, 7.541], [9.2, 7.41, 10.361], [4.16, 0.255, 6.413], [5.475, 5.844, 8.438], [7.045, 2.756, 15.542], [4.175, 7.852, 7.019], [10.364, 5.351, 6.651], [8.543, 8.26, 6.488], [1.026, 4.237, 6.794], [6.507, 7.758, 13.015], [4.789, 0.147, 14.691], [4.233, 2.712, 5.269], [8.236, 2.233, 11.627], [5.255, 3.833, 5.885], [7.118, 1.187, 15.073], [6.974, 0.808, 22.622], [7.101, 2.687, 18.643], [6.977, 4.308, 22.632], [1.723, 0.806, 22.622], [5.714, 0.967, 18.948], [3.018, 9.548, 22.253], [8.391, 8.043, 18.472], [7.347, 6.086, 18.51], [9.744, 2.556, 20.862], [6.215, 6.31, 16.945], [0.844, 2.796, 17.017], [2.95, 4.224, 18.336], [9.416, 7.808, 22.674], [7.022, 6.054, 20.67], [2.595, 4.089, 16.159], [5.972, 4.34, 19.08], [7.019, 9.558, 20.664], [1.966, 5.946, 18.636], [0.783, 0.759, 19.023], [10.303, 7.457, 15.001], [4.912, 8.369, 12.9], [7.023, 2.564, 20.668], [4.051, 4.564, 12.929], [9.913, 4.327, 17.351], [1.771, 6.052, 20.67], [3.021, 2.552, 22.256], [6.975, 7.809, 22.623], [9.18, 8.832, 14.027], [6.35, 3.71, 14.467], [8.27, 9.554, 22.248], [4.491, 9.55, 20.862], [0.357, 0.806, 21.148], [8.271, 2.554, 22.252], [1.172, 5.527, 16.805], [8.271, 6.055, 22.255], [3.02, 6.05, 22.257], [0.356, 7.805, 21.149], [4.164, 7.802, 22.68], [4.791, 0.874, 17.076], [4.169, 4.3, 22.682], [8.774, 9.269, 16.052], [5.605, 7.802, 21.152], [3.36, 2.268, 16.702], [4.493, 6.052, 20.869], [7.254, 9.633, 18.557], [1.723, 7.802, 22.625], [0.36, 4.305, 21.152], [8.446, 4.155, 18.694], [1.836, 9.393, 18.545], [9.415, 0.802, 22.673], [9.742, 9.556, 20.857], [0.48, 4.47, 19.086], [4.163, 0.797, 22.675], [1.773, 2.562, 20.669], [4.148, 5.167, 15.629], [6.05, 2.547, 16.85], [3.231, 0.368, 18.258], [4.884, 7.701, 17.177], [5.61, 4.304, 21.156], [3.788, 8.281, 15.607], [2.102, 2.234, 18.499], [0.627, 7.68, 18.935], [4.496, 2.554, 20.869], [1.769, 9.553, 20.666], [9.419, 4.303, 22.676], [5.605, 0.802, 21.15], [5.877, 7.809, 19.048], [9.932, 7.891, 16.876], [1.726, 4.305, 22.63], [0.823, 9.445, 16.922], [9.743, 6.055, 20.866], [8.506, 3.149, 16.145], [8.981, 6.047, 17.13], [10.142, 6.209, 12.506], [8.21, 0.875, 18.261], [5.792, 9.553, 17.094], [3.147, 7.632, 18.26], [6.093, 6.354, 13.793], [5.156, 5.002, 14.205], [3.927, 9.087, 14.092], [9.81, 0.9, 16.338]]}, "run_times": ["melt and quench of 2 cells with the learned potential PET-MAD, 64 runs (154 atoms): 1,842 to 5,367 s each on 4 vCPUs (AMD EPYC, Intel Xeon).", "r²SCAN relaxation, 128 runs (154 atoms): 109 to 813 s each on 16 vCPUs (AMD EPYC, Intel Xeon).", "HSE06 single point, 4 runs (154 atoms): 447 to 645 s each on 16 vCPUs (AMD EPYC)."]}